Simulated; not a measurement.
{"step": "MoF2* → MoF* + F*", "covered_by": "F*, 4 in the cell, or 3.6 a nm²", "face": "Mo(110)", "about": "Part of a network of reactions for the thermal atomic layer deposition of Mo on itself. The slab was cut from the crystal at rev-vdW-DF2's lattice (a = 3.149 Å), and is 6.7 Å thick, with its lowest 50% of atoms held. In rev-vdW-DF2's tests of this slab with Cl, CO and an adatom, a finer k-mesh than the energies' moved an energy of adsorption by up to 0.03 eV (1.5%), a wider cell (where the site was the same) by 0.02 eV (0.8%), and more held layers by 0.02 eV (0.9%), where the percentages are of those energies' mean size. ", "method": "Plane-wave PAW DFT in our DFT code. rev-vdW-DF2 made the structures and vibrations, from starts that learned potentials proposed, and r²SCAN+rVV10, optB88-vdW and RPBE are single points on those structures. optB88-vdW is close kin to rev-vdW-DF2, so their agreement shows little. RPBE has no dispersion, so it binds large fragments too weakly, to the slab and to each other. A star marks what is adsorbed. Energies are electronic, with no zero-point energy unless they say so. PET-MAD ran with D3 dispersion. The slab is Mo64, with its lowest 32 atoms held, in a cell of 1.12 nm² by 22.5 Å, with a dipole correction. Its k-mesh is 2×2 shifted for structures and 3×3 for energies, which are extrapolated from a Gaussian smearing of 0.2 eV. Each energy had a search for lower electronic states. rev-vdW-DF2's also tested for a magnet, and the other methods have spin only where it found one. In a bond or a structure the slab's atoms are marked (s) and the layer's (l), and z is from the slab's highest atom under the layer alone. Atoms count as bonded within 1.22 times the sum of their covalent radii plus 0.1 Å, and hollows of different stacking aren't told apart. Wavenumbers are with the slab held still, so by the reduced mass the stretch of a bond to one of its atoms is too low, by up to about half where that atom is much the lighter. The layer is held still too, so the stretch of a heavy atom's bond to one of its light atoms can be several times too low. The layer's copies are spectators, and whatever the equation names is added to them. Every structure has that same count, which stay whole on the slab but are arranged anew, and its energy is taken against the layer alone, as its own search arranged it, which needn't be the lowest way. What is added can squeeze the spectators into the rest of a small cell, which can cost more than on a wide face at this coverage. Only a metal atom that is added, bare or in a complex, may bond to spectators, and not if one of its ligands is their like. Any other bond to one counts as another species, and so as another step. Whether such a layer would form, or last at a process's temperature, isn't tested here. Each reactant and product is at its lowest found, in a cell of its own with the whole layer.", "the_layer_alone_in_rev-vdW-DF2": {"copies_by_their_bonds": {"F to 3 Mo": 4}}, "search": "The learned potential PET-MAD began 18 scans and 40 guesses with the bonds half made, tried tops in 80 further arrangements of the spectators, and refined the lowest. DFT tried 3 of its lowest paths, and a lower one may exist. Moves between sites, of the spectators too, are taken to be faster than the step.", "known_errors": ["Against 15 barriers of small molecules on Ru, Rh, Ir and NiAl, derived from measurements (three are those of functionals that match molecular beams, one of them RPBE), the mean absolute error was 0.41 eV (46% of the mean size) in rev-vdW-DF2, 0.50 (55%) in r²SCAN+rVV10, 0.35 (39%) in optB88-vdW and 0.16 (18%) in RPBE. On average rev-vdW-DF2 put the 7 from the gas 0.56 eV (77%) too low, the 5 splittings on the surface 0.29 eV (31%) too low and the 3 recombinations 0.28 eV (22%) too high. In rev-vdW-DF2, 29 differences between them of over 0.2 eV (0.87 on average) were 58% off, and 86% had the right sign. So rev-vdW-DF2 missed our pass mark (0.2 eV and 25%, with differences under 50% off and 85% right in sign). RPBE met it. Trends between faces are barely tested. No measured case had a halogen, a precursor or a large ligand, or was on Mo or a silicide.", "In all 26 whole reactions that were checked against tabulated enthalpies (of metal halides, carbonyls and RuO₄), all four methods put the way from the gaseous precursor to the film too far uphill, by a mean 1.6 to 1.9 eV a molecule (47% to 57% of the mean size). Their spread doesn't show this error, and how it's shared among the steps is unknown.", "That check is of clean faces. Among spectators only two values were checked, water's binding among O on Ru and CO's barrier to burning among O on Rh (with 0.44 of a layer, against the measured 0.5), and the mean absolute error was 0.18 eV (20% of the mean size) in rev-vdW-DF2, 0.33 (37%) in r²SCAN+rVV10, 0.18 (21%) in optB88-vdW and 0.27 (30%) in RPBE. These are too few for a pass.", "A lower arrangement may exist. A fragment that is no step's reactant has seldom had such a start.", "Of 161 random states and tops on covered faces, a search twice as long from another seed found one lower by over 0.1 eV for 29 (18%), by 1.12 eV at most, and only a higher one for 25. It found one for 1 of the 2 that had none.", "In 14 random cases with no spin in the narrower cells, VASP's r²SCAN+rVV10 gave the saddles' heights over their two ends within 0.008 eV of this program's on average (1.0% of their mean size), and 0.04 eV at worst."], "outcome": "The top is a saddle that was converged on DFT's forces, with a negative curvature along its mode. DFT relaxations from its two sides gave the structures before and after it. Those could stop at 0.05 eV/Å, so either may be a shelf and no true minimum.", "top_above_the_reactants_eV": {"covered": {"rev-vdW-DF2": 0.99, "r²SCAN+rVV10": 1.0, "optB88-vdW": 0.96, "RPBE": 1.0, "range": "0.04 eV, 4% of their mean size (0.04 eV without RPBE)"}, "clean": {"rev-vdW-DF2": 0.93, "r²SCAN+rVV10": 0.94, "optB88-vdW": 0.93, "RPBE": 0.79}}, "top_above_the_products_eV": {"covered": {"rev-vdW-DF2": 0.75, "r²SCAN+rVV10": 0.74, "optB88-vdW": 0.73, "RPBE": 0.96, "range": "0.23 eV, 29% of their mean size (0.02 eV without RPBE)"}, "clean": {"rev-vdW-DF2": 0.63, "r²SCAN+rVV10": 0.69, "optB88-vdW": 0.63, "RPBE": 0.65}}, "reaction_energy_eV": {"covered": {"rev-vdW-DF2": 0.24, "r²SCAN+rVV10": 0.26, "optB88-vdW": 0.24, "RPBE": 0.04, "range": "0.22 eV, 113% of their mean size (0.02 eV without RPBE)", "signs": "agree"}, "clean": {"rev-vdW-DF2": 0.3, "r²SCAN+rVV10": 0.25, "optB88-vdW": 0.3, "RPBE": 0.15}}, "rise_of_the_top_from_the_clean_face_eV": {"rev-vdW-DF2": 0.01, "r²SCAN+rVV10": -0.06, "optB88-vdW": -0.02, "RPBE": 0.17, "range": "0.23 eV, of values near zero (0.07 eV without RPBE)", "signs": "differ, but only by RPBE's"}, "rates": {"about": "By transition-state theory, at kT/h over the highest in free energy of the top and the two sides, with no tunnelling, diffusion or count of equivalent paths. Where two fragments meet, a constant is per site, and is to be multiplied by both coverages. The adsorbate's atoms vibrate harmonically on a rigid slab, with imaginary modes and those under 50 cm⁻¹ raised to that, which understates the entropy of what is loosely bound. They leave out the layer's own vibrations and the entropy of its arrangements.", "°C": [200, 300, 400], "forward": {"rev-vdW-DF2_zero_point_change_to_the_top_eV": -0.03, "rev-vdW-DF2_prefactor_over_the_top_at_300_°C_per_s": "9.9e+12", "log10_rate_constant_per_s": {"rev-vdW-DF2": [2.7, 4.5, 5.8], "r²SCAN+rVV10": [2.6, 4.5, 5.8], "optB88-vdW": [3.0, 4.8, 6.0], "RPBE": [2.6, 4.5, 5.8], "range": [0.4, 0.3, 0.2], "range_without_RPBE": [0.4, 0.3, 0.2]}}, "backward": {"rev-vdW-DF2_zero_point_change_to_the_top_eV": -0.02, "rev-vdW-DF2_prefactor_over_the_top_at_300_°C_per_s": "1.5e+12", "log10_rate_constant_per_s": {"rev-vdW-DF2": [4.3, 5.7, 6.7], "r²SCAN+rVV10": [4.5, 5.8, 6.8], "optB88-vdW": [4.6, 5.9, 6.9], "RPBE": [2.1, 3.9, 5.1], "range": [2.5, 2.0, 1.8], "range_without_RPBE": [0.3, 0.2, 0.2]}}}, "in_rev-vdW-DF2": {"apart": {"MoF2*": "Mo to 4 Mo; F to 1 Mo (×2)", "MoF*": "Mo to 4 Mo", "F*": "F to 2 Mo"}, "along_the_path": {"before": {"eV_against_the_top_on_the_structures_mesh": -0.55, "parting_Mo1–F2_Å": 2.03, "bonded": "Mo to 4 Mo; F to 1 Mo (×2)"}, "top": {"eV_against_the_top_on_the_structures_mesh": 0.0, "parting_Mo1–F2_Å": 2.95, "bonded": "Mo to 4 Mo; F to 2 Mo; F to 1 Mo"}, "after": {"eV_against_the_top_on_the_structures_mesh": -0.19, "parting_Mo1–F2_Å": 4.25, "bonded": "Mo to 4 Mo; F to 3 Mo; F to 1 Mo"}}, "at_the_top": {"bonds_to_the_slab_Å": {"Mo1–Mo(s)": [2.39, 2.4, 2.78, 3.44], "F2–Mo(s)": [2.17, 2.2], "F3–Mo(s)": [2.2]}, "own_bonds_Å": {"Mo1–F3": 2.04}, "bader_charge_e": -0.99, "bader_charges_e": {"Mo1": 0.44, "F2": -0.74, "F3": -0.7}, "work_function_eV": {"the_layer_alone": 4.9, "with_it": 4.79}, "wavenumbers_cm-1": "100i 74 94 139 173 209 241 360 442", "to_the_nearest_spectators_Å": ["F3–F(l) 3.80", "F2–F(l) 4.01", "Mo1–F(l) 4.49"], "structure_Å": "Mo1 0.00 0.00 1.80; F2 2.94 0.26 1.75; F3 -1.79 -0.85 2.27; Mo(s) -1.90 -1.06 0.08; Mo(s) 0.84 -1.18 -0.11; Mo(s) -0.13 1.52 -0.04; Mo(s) 2.53 1.51 0.03; Mo(s) 3.52 -1.05 0.07; F(l) -4.91 -2.87 1.46; F(l) 5.58 3.26 1.46; F(l) 0.10 -4.47 1.47"}}, "run_times": ["a search for a fragment's layers with the learned potential PET-MAD (90 atoms): 5,253 s on 16 vCPUs (AMD EPYC).", "anneals by molecular dynamics, and relaxations with a learned potential, and not DFT (68 atoms): 145 s on one shared H100.", "relaxations with a learned potential, and not DFT (68 atoms): 1 s on one shared H100.", "rev-vdW-DF2 relaxation of a slab in our DFT code, 5 runs (68 atoms): 33 to 84 s each on 16 vCPUs (AMD EPYC, Intel Xeon).", "rev-vdW-DF2 single point on a slab in our DFT code, with a search for lower electronic states, 3 runs (68 to 71 atoms): 19 to 836 s each on 16 vCPUs (AMD EPYC, Intel Xeon).", "a search for a fragment's poses with the learned potential PET-MAD (67 atoms): 107 s on 16 vCPUs (AMD EPYC).", "a search for a step's saddles with the learned potential PET-MAD, 2 runs (67 to 71 atoms): 374 to 517 s each on 16 vCPUs (AMD EPYC, Intel Xeon).", "a search for a fragment's poses among spectators with the learned potential PET-MAD (71 atoms): 201 s on 16 vCPUs (Intel Xeon).", "rev-vdW-DF2 search for a saddle and its ends in our DFT code, with the learned potential PET-MAD choosing the steps (71 atoms): 834 s on 16 vCPUs (AMD EPYC).", "r²SCAN+rVV10 single point on a slab in our DFT code, with a search for lower electronic states, 2 runs (68 to 71 atoms): 113 to 121 s each on 16 vCPUs (AMD EPYC).", "optB88-vdW single point on a slab in our DFT code, with a search for lower electronic states, 2 runs (68 to 71 atoms): 44 to 52 s each on 16 vCPUs (AMD EPYC).", "RPBE single point on a slab in our DFT code, with a search for lower electronic states, 2 runs (68 to 71 atoms): 31 to 46 s each on 16 vCPUs (AMD EPYC).", "rev-vdW-DF2 force constants of an adsorbate by finite differences in our DFT code (71 atoms): 248 s on 16 vCPUs (AMD EPYC)."]}